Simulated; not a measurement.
{"material": "amorphous Ti₀.₆Ca₀.₄O₁.₁₆N₀.₂₉ on GaN", "family": "amorphous insulators on GaN and silicon carbide", "design": {"channel": "GaN", "host": "Ti", "guest": "Ca", "share": 0.4, "nitrogen": 0.2}, "what": "band alignment of amorphous Ti₀.₆Ca₀.₄O₁.₁₆N₀.₂₉ on GaN(0001)", "method": "The line-up is the mean of 10 stacks in r²SCAN, and the insulator's edges are the median of 6 vibrating cells in dielectric-dependent PBE0. All were quenched with the learned potential PET-MAD. The channel's edges are HSE06's, with spin–orbit coupling. The code is our DFT code, but for the channel's lattice and spin–orbit shift and the permittivity, which are VASP's. The interfaces are abrupt, with no interlayer. A stack has a gap if r²SCAN gives it over 0.3 eV at its one k-point. The others are averaged in, and the barriers are unsound if they are the majority. The optical permittivity is from r²SCAN in VASP.", "check_against_measurements": {"summary": "Barriers for holes were compared with 18 photoemission values from three groups, mostly of simple oxides on GaN. A change of insulator within one group's values was 0.63 eV off, against 1.03 eV for predicting no change, but among the metal oxides alone it was hardly better than predicting no change. Barriers for electrons failed the same check (1.6 eV off, no better than no change), and oxynitrides, the interface's own dipole and the other properties are unchecked.", "properties": {"barrier for holes": {"bar": "missed, with an error in a change of 0.63 eV, where 0.5 was allowed and predicting no change gives 1.03", "least_change_taken_as_resolved": "0.65 eV"}}, "failed": {"barrier for electrons": "an error in a change of 1.63 eV, against a bar of 0.50 and 1.60 for predicting no change"}}, "known_limit": "Against 12 measured cases on GaN and SiC, ten of this method's conduction edges were within about 0.8 eV, as often high as low. MgO's was about 3 eV too low, and that of an oxide of Al and Ti 1.5 eV too high. So a change in the barrier for electrons between insulators was no better than predicting none.", "caveats": ["By our own rule, a cell is partly crystallised if its cations' strongest Bragg peak is over half a perfect crystal's. Glassy ones have 0.15 to 0.4 of it, and some lie between.", "The hybrid's gaps of these glasses can miss those of real films by about 2 eV either way. Silica's is 9.9 eV against a measured 8.9 (Afanas'ev and Stesmans, 2000), and MgO's barriers on GaN are 2.3 eV for holes and 0.1 for electrons, against a measured 1.2 and 2.8 (Supardan and colleagues, 2019)."], "against_photoemission": "This very pair wasn't compared. In the check's TiO₂ on GaN, the insulator's conduction edge over the channel's valence edge is 0.53 eV above one group's measured value, and the barrier for holes is 0.34 eV above one group's measured value. Nitrogen moves the valence edge, and this design may miss by another amount.", "percent_of_stacks_with_a_gap": 100.0, "channel_gap_ev": 3.154, "values": {"electron_barrier_ev": 1.071, "hole_barrier_ev": -0.126, "insulator_gap_ev": 4.098, "density_g_cm3": 3.288, "optical_permittivity": 4.415}, "standard_errors_of_sampling": {"electron_barrier_ev": 0.102, "hole_barrier_ev": 0.114, "insulator_gap_ev": 0.063, "density_g_cm3": 0.025, "optical_permittivity": 0.07}, "partly_crystallised_but_counted_with_the_rest": {"stacks": "0 of 10", "cells_of_the_glass": "0 of 6"}, "definitions": "The barrier for holes is the channel's valence edge less the insulator's, and that for electrons is the insulator's conduction edge less the channel's. By our own rule, the glass's valence edge passes over one filled level for every 20 anions, which in oxides usually puts it 0.2 to 0.7 eV under the highest, and with nitrogen can put it further. Its conduction edge passes over up to as many empty levels that are spread over fewer than ten atoms.", "run_times": ["r²SCAN and HSE06 on the channel's crystal in our DFT code (4 atoms): 11 s on 16 vCPUs (Intel Xeon).", "melt, quench and vibrations of the glass with PET-MAD, 6 runs (110 atoms): 2,108 to 2,234 s each on 4 vCPUs (AMD EPYC).", "r²SCAN relaxation of the glass in our DFT code, 6 runs (110 atoms): 172 to 1,082 s each on 16 vCPUs (AMD EPYC, Intel Xeon).", "levels of the glass in our DFT code, once with HSE06 and twice with dielectric-dependent PBE0, 6 runs (110 atoms): 370 to 773 s each on 16 vCPUs (AMD EPYC, Intel Xeon).", "melt and quench of the insulator on the channel with PET-MAD, 10 runs (291 atoms): 683 to 1,849 s each on 16 vCPUs (AMD EPYC, Intel Xeon).", "r²SCAN relaxation of the stack in our DFT code, 10 runs (381 atoms): 472 to 1,217 s each on 16 vCPUs (AMD EPYC, Intel Xeon)."]}